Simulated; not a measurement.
{"formula": "SrVCoAs2", "space_group": "I-4m2", "property": "Bader charges", "method": {"name": "r²SCAN, with Bader's analysis of the density", "program": "our DFT code", "known_error": "In our tests on over 100 crystals, our DFT code's and VASP's mean charges of an element differed by 0.01 e in the median, and by about 0.3 e at most, in perchlorates, where our DFT code's match a calculation with all the electrons."}, "notes": ["A Bader charge is not an oxidation state: in a salt it's usually smaller, and in an alloy it also counts how the atoms share the space.", "Our own script averages the atoms' charges, and gives any maximum of the density on a bond between two like atoms of a non-metal or metalloid to those atoms.", "Electrons between the atoms, as in an electride, count as an atom's unless the density has a maximum there.", "The remaining notes are on the crystal's structure and ground state.", "r²SCAN puts the magnetic metals Cr, Fe and Co too low in energy beside many of their compounds, so one that has been made can seem unstable, most of all where that element is among its competing phases.", "r²SCAN can give a metal moments that are too large, or that the real one lacks, and can choose the wrong order."], "values": {"mean_charges_e": {"Sr": 1.46, "V": 1.1, "Co": 0.09, "As": -1.32}, "mean_basin_volumes_Å3": {"Sr": 19.4, "V": 11.5, "Co": 14.4, "As": 27.4}}, "structure": {"cell": {"a": 3.912, "c": 13.088}, "sites": [["Sr", "2a", 0, 0, 0], ["V", "2c", 0, 0.5, 0.25], ["Co", "2d", 0, 0.5, 0.75], ["As", "4e", 0, 0, 0.3619]], "relaxed_in": "r²SCAN", "starting_structure": "a calculated one from the Alexandria database"}, "ground_state": {"method": "r²SCAN", "program": "our DFT code", "energy_above_hull_meV_per_atom": 39, "magnetic_order": "ferrimagnetic"}, "run_times": {"this_property": ["Our DFT code, r²SCAN single point with Bader charges (5 atoms, 1,152 k-points, spin-polarised): 2.9 min on 4 vCPUs (Intel Xeon)."]}}